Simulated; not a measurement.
{"property": "migration barrier of a dopant or an impurity", "host": "TiO2", "host_structure": "rutile", "guest": "Cr", "defect": "interstitial Cr", "charge": 3, "unpaired_electrons": 3, "choice_of_charge": "A rough first look in r²SCAN tried the charges +3, +2, +1 and 0, and set aside +1 and 0, for which it had no lowest form that held its carriers. This one was taken as the lowest of the rest over part of the gap. It needn't be the stable one at a given Fermi level.", "definition": "The highest point of the lowest path that was found on which the guest can travel without end in at least one direction, counted from the defect's lowest form (a form is a relaxed local minimum), at a fixed charge and spin. As for diffusion in equilibrium, the path needn't pass through that form, though a guest that starts there has to get out of it first. The guest may take a host atom's site while that atom stays beside it (within 3.3 Å for the lowest form, unless the path has a lower one, and about 4.5 Å on the way, or 0.3 Å more in the larger cell). It leaves out the energy to form the defect, and any trapping at others.", "method": "Plane-wave PAW DFT in our DFT code, on the host's r²SCAN lattice, with the supercell fixed and all atoms free. Forms were relaxed from many starts and joined by climbing-image elastic bands, in r²SCAN at 420 eV, in 72 sites with one mean-value k-point. The search then went on from its low forms and hops in 270 sites with one mean-value k-point. In all it took 85 relaxations and 75 bands in r²SCAN. r²SCAN's barrier is from single points on the deciding structures, at 520 eV with 2×2×2 k-points. HSE06's adds to each of those the change from r²SCAN to HSE06 in the 72-site cell, where both relaxed the forms and the bands. HSE06 had no search of its own. The number of unpaired electrons was held, and a path on which it changes could be lower. A charged cell has a uniform background, and no correction, which would nearly cancel in a barrier. There is no zero-point, thermal, spin–orbit or added dispersion term.", "known_errors": "Against measured barriers of interstitials, r²SCAN missed 13 in covalent semiconductors, mostly silicon, by 0.11 eV on average (at worst 0.75 too low); 5 of H, Li and He in TiO₂, SnO₂ and In₂O₃ by 0.42 eV on average (at worst 1.15 too low); and 10 loosely measured ones, most in nitrides, by 0.43 eV on average (at worst 1.15 too low). HSE06 did about as well. None was of a halogen or in HfO₂, ZrO₂ or Al₂O₃, and a measured barrier can include trapping or be along a harder direction. The search can miss a lower form or path. A second one, with other random starts and twice the effort, moved 3 of 97 barriers by over 0.1 eV. VASP, on the same structures, came within 0.02 eV of 18 r²SCAN barriers of closed-shell defects in hosts with a gap, on average, and 0.11 at worst.", "doubts": ["Some of these results are doubtful; see the notes after them."], "migration_barrier_eV": {"r2SCAN": 1.62, "HSE06": 1.63}, "r2SCAN_barrier_is_for_travel": "along [0 0 1]", "directions": {"about": "These are r²SCAN's as relaxed, and those by extent count from form A. Directions and planes are in the conventional cell, and stand for their equivalents, which together may span more dimensions than one path does. All but the lowest had a lighter search, and so are upper bounds.", "r2SCAN_barriers_by_extent_of_travel_eV": {"along [0 0 1]": 1.63, "in all three dimensions": 1.75}}, "path": {"about": "Structures and energies here are r²SCAN's as relaxed, before the final single points, and energies count from form A. A letter stands for all of a form's copies by symmetry, and a hop may be taken either way. Up to five of the lowest forms are listed, with those on the path. Other atoms than those named may lie well off their sites.", "forms": {"A": {"r2SCAN_energy_eV": 0.0, "is": "Cr between the sites. Nearest to the guest are 6 O at 1.87 to 1.99 Å."}, "B": {"r2SCAN_energy_eV": 0.58, "is": "Cr on a site of Ti, with a displaced Ti atom 2.8 Å from it. Nearest to the guest are 6 O at 1.93 to 2.08 Å."}, "C": {"r2SCAN_energy_eV": 0.71, "is": "Cr on a site of Ti, with a displaced Ti atom 2.5 Å from it. Nearest to the guest are 6 O at 1.89 to 2.09 Å."}, "D": {"r2SCAN_energy_eV": 0.72, "is": "Cr between the sites. Nearest to the guest are 6 O at 1.87 to 2.07 Å."}, "E": {"r2SCAN_energy_eV": 1.47, "is": "Cr between the sites. Nearest to the guest are 6 O at 1.86 to 2.02 Å."}}, "hops": [{"hop": 1, "between": ["A", "A"], "largest_moves": "Cr by 1.5 Å", "r2SCAN_energies_along_it_eV": [0.0, 0.33, 1.63, 0.43, 0.01], "is_the_highest": true, "its_moments_or_occupations_change_on_the_way": true}], "a_sequence_of_hops_that_repeats": [1], "at_the_highest_saddle": "Nearest to the guest are 4 O at 1.84 Å."}, "r2SCAN_as_relaxed_by_sites_in_the_supercell_eV": {"72": 1.76, "270": 1.63, "72, for the larger cell's form and saddle": 1.77}, "structures": {"about": "The cells are the host's r²SCAN ones. The atoms are those within 4.5 Å of the guest, in Å from it, as r²SCAN relaxed them. The saddle needn't lie beside the lowest form.", "space_group": "P4_2/mnm (136)", "conventional_cell_ang": [[4.597, 0.0, 0.0], [0.0, 4.597, 0.0], [0.0, 0.0, 2.953]], "supercell_ang": [[13.791, 0.0, 0.0], [0.0, 13.791, 0.0], [0.0, 0.0, 14.767]], "lowest_form": ["Cr 0.00 0.00 0.00", "O 1.03 1.56 0.00", "O -1.03 -1.57 0.00", "O -1.27 0.76 -1.34", "O 1.27 -0.76 -1.34", "O -1.27 0.76 1.34", "O 1.27 -0.76 1.34", "Ti -2.66 -0.06 0.00", "Ti 2.66 0.06 0.00", "Ti 0.03 2.50 -1.51", "Ti -0.03 -2.50 1.50", "Ti -0.03 -2.50 -1.51", "Ti 0.03 2.50 1.51", "O -0.92 3.20 0.00", "O 0.92 -3.20 0.00", "O -0.90 -1.43 2.94", "O 0.90 1.43 2.94", "O 0.90 1.43 -2.94", "O -0.90 -1.43 -2.94", "Ti -2.19 -0.01 2.95", "Ti 2.19 0.01 2.95", "Ti 2.20 0.01 -2.95", "Ti -2.20 -0.01 -2.95", "O -3.25 -0.89 1.54", "O 3.25 0.89 1.54", "O 3.25 0.89 -1.54", "O -3.25 -0.89 -1.54", "O -3.73 1.41 0.00", "O 3.73 -1.42 0.00", "O 1.39 3.76 -1.49", "O 1.39 3.76 1.49", "O -1.39 -3.76 -1.49", "O -1.39 -3.76 1.49", "O -0.93 3.19 2.96", "O 0.93 -3.19 2.96", "O -0.92 3.19 -2.96", "O 0.92 -3.19 -2.96"], "highest_saddle": ["Cr 0.00 0.00 0.00", "O -1.44 0.93 0.68", "O -0.93 -1.44 -0.68", "O 1.44 -0.93 0.68", "O 0.93 1.44 -0.68", "O -0.85 -1.40 2.13", "O 0.85 1.40 2.13", "O 1.40 -0.85 -2.13", "O -1.40 0.85 -2.13", "Ti 0.02 -2.64 0.78", "Ti -0.02 2.64 0.78", "Ti -2.63 -0.02 -0.78", "Ti 2.63 0.02 -0.78", "Ti 2.38 0.00 2.26", "Ti 0.00 2.37 -2.26", "Ti 0.00 -2.38 -2.26", "Ti -2.38 0.00 2.26", "O -3.23 -0.91 0.76", "O 3.23 0.91 0.76", "O 0.91 -3.23 -0.77", "O -0.91 3.24 -0.77", "O -1.39 0.88 3.68", "O 1.39 -0.88 3.68", "O -0.88 -1.39 -3.68", "O 0.88 1.39 -3.68", "O 0.91 -3.23 2.27", "O -0.91 3.23 2.27", "O 3.23 0.91 -2.27", "O -3.23 -0.91 -2.27", "O -1.41 -3.77 0.74", "O 1.41 3.77 0.74", "O 3.77 -1.41 -0.74", "O -3.77 1.41 -0.74", "Ti -0.05 -2.19 3.66", "Ti 0.04 2.19 3.66", "Ti 2.19 -0.05 -3.66", "Ti -2.19 0.05 -3.66"]}, "notes_on_the_results": {"doubts": ["By the program's test, r²SCAN's top is a crossing of two electronic states, and not a smooth saddle."]}, "warnings_in_any_run_including_those_set_aside": {"cutoff_below_recommended": "The cutoff of 420 eV is below the recommended 500 eV.", "changed_orbitals": "An atom's p, d or f electrons moved to other orbitals or atoms between two SCF runs.", "changed_spin": "The magnetic moment of an atom or the cell changed by 0.5 Bohr magnetons between two SCF runs.", "neb_electronic_states": "The barrier may be based on energies from two different electronic states.", "band_order_not_read": "Two electronic states cross at the path's highest point.", "neb_end_point": "The first end point has a residual force of 0.939 eV/Å, so the barrier from this end point is underestimated."}, "run_times": ["a first look at one charge, with several r²SCAN relaxations side by side, in our DFT code (73 atoms): 355 s on 16 vCPUs (AMD EPYC).", "a stretch of the search, which is many r²SCAN relaxations and elastic bands, in our DFT code, 2 runs (73 atoms): 4,549 to 6,609 s each on 16 vCPUs (AMD EPYC).", "r²SCAN single point, in our DFT code, 4 runs (73 atoms): 15 to 34 s each on 16 vCPUs (AMD EPYC).", "a stretch of the search, which is many r²SCAN relaxations and elastic bands, in our DFT code, 4 runs (271 atoms): 6,022 to 7,690 s each on 32 vCPUs (AMD EPYC).", "r²SCAN single point, at the higher cutoff and on the finer mesh, in our DFT code, 4 runs (271 atoms): 677 to 921 s each on 16 vCPUs (AMD EPYC).", "relaxations in r²SCAN and then in HSE06, in our DFT code (73 atoms): 152 s on 16 vCPUs (AMD EPYC).", "elastic bands in r²SCAN and then in HSE06, with their ends' relaxations, in our DFT code, 3 runs (73 atoms): 1,072 to 1,454 s each on 16 vCPUs (AMD EPYC).", "HSE06 single point, in our DFT code (73 atoms): 142 s on 16 vCPUs (AMD EPYC)."]}